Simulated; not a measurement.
{"formula": "NbAuZn", "space_group": "I4mm", "property": "electric field gradients and quadrupole couplings", "method": {"name": "r²SCAN", "program": "dft", "known_error": "These runs use's own PAW data, which differ from the ground state's."}, "notes": ["The gradients are for atoms at rest. Vzz is the tensor's principal value of largest size. A coupling is the size of eQVzz/h, for the isotope's tabulated quadrupole moment Q (Stone, IAEA, INDC(NDS)-0833, 2021).", "Spin–orbit coupling is left out, which can move the gradients at and beside Au. In our tests it moved some heavy elements' by next to nothing, and Bi's in Bi₂Se₃ by over half."], "caution": "Some of these results are doubtful; see the notes after them.", "structure": {"cell": {"a": 2.921, "c": 11.415}, "sites": [["Nb", "2a", 0, 0, 0], ["Au", "2a", 0, 0, 0.3189], ["Zn", "2a", 0, 0, 0.6625]], "relaxed_in": "r²SCAN", "starting_structure": "a calculated one from the Alexandria database"}, "values": {"sites": {"Nb": {"Vzz_1e21_V_per_m2": 6.07, "asymmetry": 0.0, "isotope": "93Nb", "quadrupole_coupling_size_MHz": 47.0, "highest_NQR_line_MHz": 7.83}, "Au": {"Vzz_1e21_V_per_m2": -7.75, "asymmetry": 0.0, "Vzz_axis": "along c", "isotope": "197Au", "quadrupole_coupling_size_MHz": 103, "highest_NQR_line_MHz": 51.3}, "Zn": {"Vzz_1e21_V_per_m2": -0.94, "asymmetry": 0.0, "isotope": "67Zn", "quadrupole_coupling_size_MHz": 2.79, "highest_NQR_line_MHz": 0.836}}}, "ground_state": {"method": "r²SCAN", "program": "dft", "energy_above_hull_meV_per_atom": 22, "magnetic_order": "none"}, "notes_on_the_results": {"notes": ["By Löwdin's projections in the DFT code, Au's d orbitals hold 9.66 electrons, and dxy + dx²−y² − (dxz + dyz)/2 − dz² is +0.03, with z along the axis of Vzz. These counts move charge from anions to cations, so they compare only between sites with like neighbours, and to about 0.03 electron. A positive imbalance makes Vzz more positive, but uneven p orbitals, which aren't counted, often outweigh it.", "The gradient at Au is less sure than the known error says. Those of linear gold(I) were 11 to 38% too small, and those of square-planar gold(III) up to 1.9 mm/s off, most of all where the measured one is near zero.", "At Nb and Zn, a coarser mesh of k-points may change the gradient by up to a quarter, or by 0.04 × 10²¹ V/m² where it is small."]}, "run_times": {"this_property": ["r²SCAN single point with electric field gradients (3 atoms, 21,600 k-points): 85 s on 4 vCPUs (Intel Xeon).", "r²SCAN single point with electric field gradients on a coarser k-mesh as a check (3 atoms, 8,000 k-points): 36 s on 4 vCPUs (Intel Xeon).", "r²SCAN single point (3 atoms, 4,096 k-points): 27 s on 4 vCPUs (AMD EPYC).", "Together these used 9.9 vCPU-minutes."]}}